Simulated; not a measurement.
{"formula": "BaWO4", "space_group": "I4_1/a", "property": "elastic stiffness", "method": {"name": "r²SCAN, from the stresses under strains of about 1% with the atoms relaxed, at 0 K", "program": "dft", "known_error": "In our tests of r²SCAN on semiconductors and insulators without moments, the bulk modulus was typically 6% from the measured one (167 crystals), and the shear modulus 4%, mostly too high (57)."}, "notes": ["The constants are the independent ones, in Voigt's notation, with x along a and y in the plane of a and b.", "The first three moduli are a polycrystal's, as Hill's means of Reuss's and Voigt's bounds, and they give the sound speeds and the Debye temperature. The hydrostatic bulk modulus is a single crystal's, in the limit of zero pressure. The minimum conductivity is Cahill's estimate of what vibrations alone would carry in the same solid fully disordered, at high temperature, and isn't the crystal's.", "An elastically stable crystal can still have unstable vibrations.", "The values leave out spin–orbit coupling.", "The remaining notes are on the crystal's structure and ground state.", "In a wide-gap oxide of Ti, V, Nb, Ta, Mo or W, the gap in r²SCAN is typically 0 to 15% below the measured edge of absorption, by our tests."], "values": {"bulk_modulus_GPa": 63.4, "shear_modulus_GPa": 26.2, "young_modulus_GPa": 69.1, "poisson_ratio": 0.32, "elastically_stable": true, "elastic_constants_GPa": {"C11": 98.9, "C12": 57.3, "C13": 44.3, "C33": 85.6, "C44": 28.4, "C66": 35.9, "C16": -11.3}, "density_g_per_cm3": 6.33, "hydrostatic_bulk_modulus_GPa": 62.9, "bulk_modulus_bounds_GPa": [62.9, 63.9], "shear_modulus_bounds_GPa": [24.7, 27.7], "universal_anisotropy_index": 0.63, "bulk_over_shear_modulus": 2.42, "young_moduli_along_x_y_z_GPa": [52.5, 52.5, 60.5], "linear_compressibilities_along_x_y_z_per_TPa": [4.37, 4.37, 7.16], "longitudinal_sound_speed_km_per_s": 3.94, "transverse_sound_speed_km_per_s": 2.03, "mean_sound_speed_km_per_s": 2.28, "debye_temperature_K": 265, "minimum_lattice_thermal_conductivity_W_per_m_K": 0.68}, "measured": ["The measured bulk modulus is 57 GPa, by high-pressure x-ray diffraction, on a powder (Panchal et al., arXiv:cond-mat/0310236, 2003).", "Crystals usually soften as they warm, so a modulus that is measured at room temperature tends to lie below the true one at 0 K.", "Measured: bulk modulus 57 GPa (scheelite, powder x-ray diffraction under pressure).", "Measured: bulk modulus 57 GPa.", "Measured: density 6.4 g/cm³ (tetragonal)."], "structure": {"origin_choice": 2, "cell": {"a": 5.644, "c": 12.683}, "sites": [["Ba", "4a", 0, 0.25, 0.125], ["W", "4b", 0, 0.25, 0.625], ["O", "16f", 0.125, 0.0197, 0.7036]], "relaxed_in": "r²SCAN", "starting_structure": "a calculated one from the Materials Project"}, "ground_state": {"method": "r²SCAN", "program": "dft", "energy_above_hull_meV_per_atom": 0, "magnetic_order": "none"}, "notes_on_the_results": {"notes": ["The remaining notes are on the crystal's structure and ground state.", "The crystal's relaxation began in space group C2/c with 12 atoms in the primitive cell, and ended within 0.03 Å of the higher symmetry of space group I4_1/a."]}, "run_times": {"this_property": ["r²SCAN relaxation in a fixed cell for the elastic constants, 9 runs (12 atoms, 96 k-points): from 7 s (1 step) to 67 s (6 steps) on 16 vCPUs, summing to 4.5 min."]}}